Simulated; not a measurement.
{"formula": "Ca2NF", "space_group": "R3m", "property": "effective masses", "method": {"name": "r²SCAN without spin–orbit coupling or phonons, as the bare bands' conductivity masses, averaged over each edge's carriers at 300 K", "program": "The DFT code and BoltzTraP2 26.3.1", "known_error": "We have no test on bands as narrow as its holes', whose masses depend strongly on the functional, and whose real carriers often hop as small polarons, while in our tests the electrons' masses of 12 semiconductors were 8% off HSE06's."}, "notes": ["A carrier's mass is the harmonic mean over directions.", "The distance to the next band is the least at one k-point, among the states within 0.1 eV of the edge.", "Values are capped at 50 mₑ. A heavier mass is only rough, and the interpolation's noise can make it far too light.", "Coordinates of k are in the reciprocal axes of the conventional cell.", "The remaining notes are on the crystal's structure and ground state.", "The gap in r²SCAN is typically 20 to 30% too narrow, by our tests."], "caution": "Some of these results are doubtful; see the notes after them.", "values": {"electron_mass_mₑ": 0.45, "electron_masses_by_direction_mₑ": {"in the ab plane": 0.42, "along c": 0.54}, "electron_density_of_states_mass_mₑ": 0.44, "effective_density_of_conduction_states_at_300_K_per_cm3": 7.4e+18, "conduction_bottom_at": "Γ", "distance_to_the_next_conduction_band_eV": 2.33, "hole_mass_mₑ": 7.3, "hole_masses_by_direction_mₑ": {"in the ab plane": 4.9, "along c": "over 50"}, "hole_density_of_states_mass_mₑ": 39, "effective_density_of_valence_states_at_300_K_per_cm3": 6e+21, "valence_top_at": "near k = (0.22, 0, 0.56)", "distance_to_the_next_valence_band_eV": 0.0}, "structure": {"cell": {"a": 3.468, "c": 18.011}, "sites": [["Ca", "3a", 0, 0, 0], ["Ca", "3a", 0, 0, 0.1921], ["N", "3a", 0, 0, 0.5953], ["F", "3a", 0, 0, 0.4223]], "relaxed_in": "r²SCAN", "starting_structure": "a calculated one from the Alexandria database"}, "ground_state": {"method": "r²SCAN", "program": "dft", "energy_above_hull_meV_per_atom": 79, "magnetic_order": "none"}, "notes_on_the_results": {"notes": ["Holes, whose edge lies at a point near k = (0.22, 0, 0.56): 4.91 mₑ in the ab plane and 170 along c, with a harmonic mean of 7.26. Their density-of-states mass, with all bands and valleys, is 38.6 mₑ. At the edge's own wavevector, the next band lies 0.66 eV lower. Among the states within 0.1 eV of the edge, that vertical distance falls to zero.", "HSE06 puts the valence top at zone-boundary point k = (0, 0, 1.5), so the holes' masses may differ from these.", "The remaining notes are on the crystal's structure and ground state.", "The crystal lies 79 meV per atom above another structure of this formula, one from the Materials Project in space group I4_1/amd."]}, "run_times": {"this_property": ["r²SCAN single point with band energies, 6 runs (4 atoms, 196 k-points): from 4 s (bands at 98 k-points) to 14 s (bands at 320 k-points) on 4 vCPUs, summing to 58 s.", "BoltzTraP2, band interpolation and Boltzmann transport (4 atoms, 3 bands, 611 irreducible k-points): 14 s on 4 vCPUs (AMD EPYC).", "Together these used 4.8 vCPU-minutes."]}}